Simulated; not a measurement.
{"formula": "Y2Ni4AlGe3", "space_group": "P-4m2", "property": "Bader charges", "method": {"name": "r²SCAN, with Bader's analysis of the density", "program": "our DFT code", "known_error": "In our tests on over 100 crystals, our DFT code's and VASP's mean charges of an element differed by 0.01 e in the median, and by about 0.3 e at most, in perchlorates, where our DFT code's match a calculation with all the electrons."}, "notes": ["Sites are numbered by element in the order of the structure's list, and are given only where an element's atoms differ by 0.05 e or more.", "A Bader charge is not an oxidation state: in a salt it's usually smaller, and in an alloy it also counts how the atoms share the space.", "Our own script averages the atoms' charges, and gives any maximum of the density on a bond between two like atoms of a non-metal or metalloid to those atoms.", "Electrons between the atoms, as in an electride, count as an atom's unless the density has a maximum there."], "values": {"mean_charges_e": {"Y": 1.74, "Ni": -0.87, "Al": 1.57, "Ge": -0.53}, "charges_of_unlike_sites_e": {"Ni1": -0.35, "Ni2": -0.35, "Ni3": -1.38, "Ge1": -0.59, "Ge2": -0.5}, "mean_basin_volumes_Å3": {"Y": 14.9, "Ni": 16.2, "Al": 8.2, "Ge": 18.2}}, "structure": {"cell": {"a": 4, "c": 9.843}, "sites": [["Y", "2g", 0, 0.5, 0.2476], ["Ni", "1a", 0, 0, 0], ["Ni", "1b", 0.5, 0.5, 0], ["Ni", "2g", 0, 0.5, 0.6339], ["Al", "1c", 0.5, 0.5, 0.5], ["Ge", "1d", 0, 0, 0.5], ["Ge", "2g", 0, 0.5, 0.8705]], "relaxed_in": "r²SCAN", "starting_structure": "a calculated one from the Alexandria database"}, "ground_state": {"method": "r²SCAN", "program": "our DFT code", "energy_above_hull_meV_per_atom": 13, "magnetic_order": "none"}, "run_times": {"this_property": ["Our DFT code, r²SCAN single point with Bader charges (10 atoms, 588 k-points): 54 s on 4 vCPUs (AMD EPYC)."]}}